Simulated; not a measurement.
{"formula": "Cd4OS3", "space_group": "Pmn2_1", "property": "point defect", "of": {"defect": "Cd vacancy", "site": ["Cd", "4b", 0.2285, 0.6793, 0.0023]}, "method": {"name": "r²SCAN supercell at one k-point, searched from several starting structures in PBEsol, corrected for its size, and set against HSE06's band edges", "program": "VASP 6.6.1, with our DFT code for the band edges and the permittivity, and pydefect 0.10.1 for the correction"}, "notes": ["O₂ is taken as no richer than at 1000 K and 1 bar, and all else is at 0 K.", "The remaining notes are on the crystal's structure and ground state.", "The gap of an oxide of Zn, Cd, In or tetravalent Sn in r²SCAN is often half the real one."], "caution": "Some of these results are doubtful; see the notes after them.", "values": {"host_band_gap_eV": 1.77, "stable_charges": [4, 3, 2, 0, -2], "transition_levels": [{"charges": "+4/+3", "above_valence_band_eV": 0.26, "below_conduction_band_eV": 1.51}, {"charges": "+3/+2", "above_valence_band_eV": 0.5, "below_conduction_band_eV": 1.27}, {"charges": "+2/0", "above_valence_band_eV": 0.99, "below_conduction_band_eV": 0.78}, {"charges": "0/-2", "above_valence_band_eV": 1.13, "below_conduction_band_eV": 0.64}], "formation_energy_with_fermi_level_at_valence_band_top_eV": {"+4": 0.73, "+3": 0.99, "+2": 1.48, "0": 3.46, "-1": 4.7, "-2": 5.72}, "formation_energy_with_fermi_level_in_mid_gap_eV": 3.25, "growth_for_these_energies": {"favours_the_defect": "most", "chemical_potentials_from_elements_at_0_K_eV": {"Cd": -0.61}, "in_equilibrium_with": ["the phases into which the crystal would decompose, in its place", "solid CdO from the Materials Project", "solid CdS from the Materials Project", "solid Cd₃O₂(SO₄) from OQMD"]}, "opposite_growth": {"chemical_potentials_from_elements_at_0_K_eV": {"Cd": 0.0}, "in_equilibrium_with": ["the phases into which the crystal would decompose, in its place", "elemental Cd"], "adds_to_formation_energy_eV": 0.61}, "unpaired_electrons": {"+4": 0, "+3": 1, "+2": 0, "0": 0, "-2": 0}}, "structure": {"cell": {"a": 8.03, "b": 6.96, "c": 6.507}, "sites": [["Cd", "2a", 0, 0.1262, 0], ["Cd", "2a", 0, 0.8214, 0.4485], ["Cd", "4b", 0.2285, 0.6793, 0.0023], ["O", "2a", 0, 0.8263, 0.1096], ["S", "2a", 0, 0.1543, 0.6091], ["S", "4b", 0.2465, 0.3294, 0.1117]], "relaxed_in": "r²SCAN", "starting_structure": "a calculated one from the Alexandria database"}, "ground_state": {"method": "r²SCAN", "program": "our DFT code", "energy_above_hull_meV_per_atom": 37, "magnetic_order": "none"}, "notes_on_the_results": {"notes": ["Charges from +4 to −2 were calculated, in a supercell of 48 atoms whose images lie 9.5 Å apart. There, at one mean-value k-point, away from Γ, VASP relaxed 50 defect structures with PBEsol, and then, with r²SCAN, the best at each charge that the defect held. A relaxation stops, often at its first step in the second functional, once it is predicted to gain under 4 meV more in the first or 8 meV in the second, and that gain is counted. One that runs out of steps may have up to 50 meV left. The size correction (after Kumagai and Oba) uses a static permittivity of 9.5 to 10.3 by axis. Of three sites it is on the one that is lowest at a charge of −2, by 0.03 and 0.05 eV in PBEsol. Its other charges were started only there, and on another site its levels may differ.", "Aligned by the mean electrostatic potential, HSE06's valence-band top lies 0.43 eV below r²SCAN's, and its conduction-band bottom 0.21 eV above r²SCAN's, whose gap is 1.13 eV with the supercell's settings. Unless it is said below, a deep level stays put while those edges move, so its depth changes by that edge's shift.", "The level (+2/0) takes more than one electron at once (negative U), and there the charge +1 lies 0.25 eV higher with its electron self-trapped (and its self-interaction taken out). The level (0/−2) takes more than one electron at once (negative U), and there the charge −1 lies 0.11 eV higher.", "At a charge of −2, its nearest O (at first 2.21 Å away) moves about 0.35 Å outwards, and its 3 nearest S (at first 2.55 Å away) move about 0.15 Å inwards. At a charge of 0, one S atom nearby moves 1.4 Å towards the site, and then has 1 S at 2.11 Å. At a charge of +2, one S atom nearby moves 3.2 Å, into the empty site, and then has 2 S at 2.12 Å. At a charge of +3, with one unpaired electron and 69% of the atoms' spin on two S, one S atom nearby moves 2.8 Å, into the empty site, and then has 1 O at 1.56 Å and 1 S at 2.08 Å. At a charge of +4, one S atom nearby moves 2.6 Å, into the empty site, and then has 1 O at 1.50 Å and 2 S at 2.16 Å.", "These energies put the crystal 37 meV per atom above its competing phases of other formulas, so it is taken as level with them, which narrows the chemical potentials' range or fixes them.", "The following capture's numbers are only for information, and aren't settled, since its level may in truth be shallow. At a charge of −2 the defect can capture a hole from the valence-band top, which frees 1.02 eV. The atoms then move, by 2.6 amu^½ Å in mass-weighted distance, and give 0.17 eV to phonons, so the emission peaks at 0.84 eV. Of that relaxation, 0.11 eV is the correction for the cell's size, mostly for the ions' polarisation beyond it. The motion and its forces are only those within the cell. They relax too little within the cell for the phonons' energy to be told from noise, but by a classical estimate the band is 0.22 eV wide at half its height at 300 K. As it came, that energy is 23 meV, for a Huang–Rhys factor of 7.5, which is only for information. The two states' parabolas cross 1.0 eV up, which is the classical barrier to capture without light. Any error in HSE06's gap passes into these energies. This capture is at the level (−1/−2), 1.02 eV above the valence-band top and 0.75 eV below the conduction-band bottom. That isn't among the levels above, since the state at a charge of −1 misses being stable by 0.11 eV where it comes nearest. In that state, with one unpaired electron and 50% of the atoms' spin on one S and one O, its nearest O (at first 2.21 Å away) moves about 0.4 Å outwards, and its 3 nearest S (at first 2.55 Å away) move about 0.1 Å inwards.", "At a charge of 0 or above, the vacancy's holes can bond the anions around it in many ways. So further starting structures brought those anions together, or moved one towards the empty site. The most promising new structures, if any, were also relaxed in r²SCAN, and count where it finds them clearly lower. A still lower one isn't ruled out. That near the valence-band top, and at so high a charge, (+4/+3) may not lie in the gap at all, given the error of the correction for the cell's size.", "With the Fermi level at the valence-band top, the formation energy is 2.72 eV at a charge of +1. By these runs that charge is never stable.", "The size correction reaches 1.9 eV, so the energy at a charge of +4 is less sure. The level (+4/+3) lies inside r²SCAN's own valence band, and would leave the gap if it moved with that edge to HSE06's. The charge +3 is stable by only 0.12 eV, which is within this method's error, so it may not be stable at all. At a charge of +4 it has in effect become S on Cd's site beside a vacancy of S. No barrier to that change was calculated, so a plain vacancy may persist, with other levels. Only the nearest neighbours are listed, so longer bonds may be left out."], "on_the_method": {"known_error": "This sort of defect wasn't checked systematically, but donors' levels deeper than 0.1 eV were 0.4 eV from measured ones on average, and anion vacancies' 0.6 eV; formation energies were 0.5 eV off for Schottky and Frenkel pairs, nearly all in halides, and a like calculation of neutral oxygen vacancies was 0.8 eV off."}}, "run_times": {"this_property": ["Our DFT code, r²SCAN single point (16 atoms, 36 k-points): 18 s on 4 vCPUs (AMD EPYC).", "Our DFT code, HSE06 single point (16 atoms, 54 k-points): 3.5 min on 16 vCPUs (AMD EPYC).", "Our DFT code, r²SCAN single point with band energies (16 atoms, 54 k-points, bands at 4 k-points): 21 s on 4 vCPUs (AMD EPYC).", "Our DFT code, r²SCAN DFPT Γ-point phonons, permittivity and Born charges with their ground state (16 atoms, 72 k-points, 336-point k-mesh for the density and further k-points of its own for the field's response): 6.7 min on 16 vCPUs (AMD EPYC).", "pydefect, finite-size charge corrections, 51 runs: 2 to 5 s each on 4 vCPUs (AMD EPYC), summing to 2.2 min.", "Its runs, timed or not, include those on the perfect crystal, and any on an element, but not those behind its hull of competing phases."]}}